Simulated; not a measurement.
{"formula": "C7H13InO2", "space_group": "P-1", "property": "refractive index and optical absorption", "method": {"name": "r²SCAN+rVV10 by independent particles, moved to HSE06's gap, without excitons, local fields, phonons or spin–orbit coupling", "program": "dft", "known_error": "In our tests on three crystals of molecules or rare-gas atoms the refractive index was 6 to 9% too high, partly because their relaxed cells are denser than the measured ones."}, "notes": ["Local fields, which are strong in a molecule or a molecular ion, would lower the index most along its bonds, and can halve the birefringence, though they hardly changed a carbonate's.", "The onsets rest on HSE06's gap, which is too narrow in such crystals, and leave out excitons, which lower a real edge and so take back much of that error, or reverse it. In our two tests, that gap lay 0.3 and 0.4 eV above the measured edge of absorption.", "Coordinates of k are in the reciprocal axes of the conventional cell.", "The remaining notes are on the crystal's structure and ground state.", "In a crystal of molecules, the gap in r²SCAN+rVV10 was typically 35 to 45% narrower than by G₀W₀ in our tests."], "values": {"refractive_index_at_long_wavelengths": 1.68, "electronic_permittivity": 2.84, "refractive_index_at_589_nm": 1.72, "refractive_index_at_589_nm_by_polarisation": {"at 17° from a": 1.65, "at 31° from c": 1.68, "at 15° from b": 1.83}, "birefringence_at_long_wavelengths": 0.144, "birefringence_at_589_nm": 0.185, "abbe_number": 23, "onset_of_direct_absorption_at_1_per_μm_eV": 4.03, "onset_above_band_gap_eV": 0.13, "onset_of_direct_absorption_at_10_per_μm_eV": 4.11, "direct_absorption_at_589_nm_per_μm": 0, "efficiency_of_an_ideal_solar_cell_0.5_μm_thick_by_direct_absorption_percent": 0.0}, "structure": {"cell": {"a": 7.619, "b": 8.083, "c": 8.383, "alpha": 101.21, "beta": 112.09, "gamma": 106.96}, "sites": [["In", "2i", -0.005, 0.2406, 0.0047], ["H", "2i", 0.0566, 0.8754, 0.3937], ["H", "2i", 0.184, 0.6815, 0.5982], ["H", "2i", 0.2055, 0.4155, 0.8459], ["H", "2i", 0.2943, 0.2437, 0.9031], ["H", "2i", 0.2789, 0.043, 0.5939], ["H", "2i", 0.3177, 0.3347, 0.627], ["H", "2i", 0.2999, 0.9363, 0.3993], ["H", "2i", 0.4056, 0.6413, 0.7221], ["H", "2i", 0.3494, 0.7809, 0.959], ["H", "2i", 0.3802, 0.458, 0.0743], ["H", "2i", 0.3881, 0.7658, 0.1766], ["H", "2i", 0.4117, 0.9794, 0.139], ["H", "2i", 0.4017, 0.7558, 0.5605], ["C", "2i", 0.1718, 0.1358, 0.3637], ["C", "2i", 0.2198, 0.4679, 0.4359], ["C", "2i", 0.2047, -0.0089, 0.4447], ["C", "2i", 0.2402, 0.3133, 0.4823], ["C", "2i", 0.2489, 0.3523, 0.9502], ["C", "2i", 0.3097, 0.6467, 0.5903], ["C", "2i", 0.3275, 0.8301, 0.0777], ["O", "2i", 0.0831, 0.0819, 0.1875], ["O", "2i", 0.1285, 0.4688, 0.2756]], "relaxed_in": "r²SCAN+rVV10", "starting_structure": "a measured one from the Crystallography Open Database"}, "ground_state": {"method": "r²SCAN+rVV10", "program": "dft", "energy_above_hull_meV_per_atom": 166, "magnetic_order": "none"}, "notes_on_the_results": {"notes": ["Every transition is moved up by 0.84 eV, which makes the least direct gap 4.03 eV, as in HSE06. The band gap in HSE06 is 3.90 eV, and without phonons nothing is absorbed between the two.", "The transition across r²SCAN+rVV10's least direct gap, at a point near k = (0.19, 0.55, −0.42), is weak: its Kane energy 2|p|²/m is 0.12 eV, as a mean over polarisations. The first transition at that point whose mean Kane energy is 1 eV or more lies 3.00 eV higher. But absorption is strong just above that gap, so the transition across the least direct gap doesn't describe the edge.", "Some polarisation reaches 1 per μm at 4.03 eV, and at 6.25 eV all of them do, a spread of 2.22 eV. The first polarisation lies at 18° from b and the last at 11° from b, 18° apart.", "Up to 11 eV, the mean ε₂, smoothed by 0.1 eV, has peaks of 2.2 at 4.3 eV and 3.2 at 7.7 eV.", "The remaining notes are on the crystal's structure and ground state.", "Its volume ends 10% smaller than in the measured structure from which it began. The calculation leaves out thermal and zero-point expansion."]}, "run_times": {"this_property": ["HSE06 single point with band energies (46 atoms, 18 k-points, bands at 8 k-points): 32 s on 16 vCPUs (Intel Xeon).", "r²SCAN+rVV10 single point with independent-particle optics (46 atoms, 48 k-points, 174 bands, k·p interpolation between the k-points): 57 s on 16 vCPUs (Intel Xeon).", "r²SCAN+rVV10 single point with independent-particle optics (46 atoms, 48 k-points, 1 k-point for the optics, 64 empty bands): 26 s on 16 vCPUs (Intel Xeon).", "Together these used 31 vCPU-minutes."]}}